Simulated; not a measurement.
{"formula": "BaYPd4In2", "space_group": "P-6m2", "property": "Bader charges", "method": {"name": "r²SCAN, with Bader's analysis of the density", "program": "our DFT code", "known_error": "In our tests on over 100 crystals, our DFT code's and VASP's mean charges of an element differed by 0.01 e in the median, and by about 0.3 e at most, in perchlorates, where our DFT code's match a calculation with all the electrons."}, "notes": ["A Bader charge is not an oxidation state: in a salt it's usually smaller, and in an alloy it also counts how the atoms share the space.", "Our own script averages the atoms' charges, and gives any maximum of the density on a bond between two like atoms of a non-metal or metalloid to those atoms.", "Electrons between the atoms, as in an electride, count as an atom's unless the density has a maximum there."], "structure": {"cell": {"a": 4.611, "c": 9.936}, "sites": [["Ba", "1a", 0, 0, 0], ["Y", "1d", "1/3", "2/3", 0.5], ["Pd", "2g", 0, 0, 0.35], ["Pd", "2h", "1/3", "2/3", 0.2157], ["In", "2i", "2/3", "1/3", 0.2763]], "relaxed_in": "r²SCAN", "starting_structure": "a calculated one from the Open Quantum Materials Database"}, "values": {"mean_charges_e": {"Ba": 1.24, "Y": 1.77, "Pd": -0.89, "In": 0.28}, "mean_basin_volumes_Å3": {"Ba": 28.6, "Y": 15.4, "Pd": 23.6, "In": 22.2}}, "ground_state": {"method": "r²SCAN", "program": "our DFT code", "energy_above_hull_meV_per_atom": 23, "magnetic_order": "none"}, "run_times": {"this_property": ["Our DFT code, r²SCAN single point with Bader charges (8 atoms, 605 k-points): 17 s on 4 vCPUs (AMD EPYC)."]}}